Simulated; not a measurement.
{"fragment": "Al(N(CH3)2)(CH3)", "formula": "AlC3H9N", "face": "Al₃Ti(110)", "about": "Part of a network of reactions for the thermal atomic layer deposition of Al3Ti on itself. The slab was cut from the crystal at rev-vdW-DF2's lattice (a = 3.833, c = 8.610 Å), and is 8.1 Å thick, with its lowest 57% of atoms held and Al outermost. In rev-vdW-DF2 it had the lowest surface energy of 23 endings of 9 low-index faces that aren't polar, each in its smallest cell, at chemical potentials midway between those of the film's equilibria with its two neighbouring solids. In rev-vdW-DF2's tests of this slab with Cl, CO and an adatom, a finer k-mesh than the energies' moved an energy of adsorption by up to 0.03 eV (1.9%), a wider cell (where the site was the same) by 0.007 eV (0.5%), and more held layers by 0.07 eV (4.5%), where the percentages are of those energies' mean size.", "method": "Plane-wave PAW DFT. rev-vdW-DF2 made the structures and vibrations, from starts that learned potentials proposed, and r²SCAN+rVV10, optB88-vdW and RPBE are single points on those structures. optB88-vdW is close kin to rev-vdW-DF2, so their agreement shows little, and RPBE has no dispersion, so it binds large fragments too weakly. A star marks what is adsorbed. Each fragment is alone in its cell on a clean face, where a film that grows is crowded and rough. Energies are electronic, with no zero-point energy unless they say so. The slab is Al66Ti18, with its lowest 48 atoms held, in a cell of 1.40 nm² by 25 Å, with a dipole correction. Its k-mesh is 2×2 shifted for structures and 3×3 shifted for energies, which are extrapolated from a Gaussian smearing of 0.2 eV. Each energy had a search for lower electronic states. rev-vdW-DF2's also tested for a magnet, and the other methods have spin only where it found one. Free molecules and solids were relaxed in rev-vdW-DF2 too, in cells and meshes of their own, and each method has one cutoff for them and the slab. Atoms count as bonded within 1.22 times the sum of their covalent radii plus 0.1 Å, and hollows of different stacking aren't told apart. Wavenumbers are with the slab held still, so by the reduced mass the stretch of a bond to one of its atoms is too low, by up to about half where that atom is much the lighter.", "search": "The learned potential PET-MAD relaxed 112 starts, which were made by docking it at random sites. It then tried 96 changes to the lowest. Another learned potential relaxed 144 more starts. DFT relaxed 2 of the proposed structures.", "known_errors": ["Against 9 binding energies of H, O and small molecules on Ru, Rh and Ir, derived from measurements, the mean absolute error was 0.33 eV (29% of the mean size) in rev-vdW-DF2, 0.49 (43%) in r²SCAN+rVV10, 0.33 (29%) in optB88-vdW and 0.29 (25%) in RPBE. In rev-vdW-DF2, all of them were too strong. RPBE's error is mostly that of NH₃ and two alkanes, which it binds too weakly or not at all. In rev-vdW-DF2, 7 differences between them of over 0.2 eV (0.61 on average) were 25% off, and 100% had the right sign. So rev-vdW-DF2 missed our pass mark (0.2 eV and 25%, with differences under 50% off and 85% right in sign). Trends between faces are barely tested. No measured case had a halogen, a precursor or a large ligand, or was on Mo or a compound.", "In all 26 whole reactions that were checked against tabulated enthalpies (of metal halides, carbonyls and RuO₄), all four methods put the way from the gaseous precursor to the film too far uphill, by a mean 1.6 to 1.9 eV a molecule (47% to 57% of the mean size). Their spread doesn't show this error, and how it's shared among the steps is unknown.", "A random 75 early fragments were searched again, about three times as hard and from another seed. In rev-vdW-DF2 that found a state over 0.1 eV lower (3% of a mean formation energy) in 6 of them, by at most 0.8 eV. The larger ones among them had had about 50 to 65 starts on PET-MAD, where later ones have 112."], "formation_energy_eV": {"reaction": "Al(solid) + 3 CH4(g) + NH3(g) → Al(N(CH3)2)(CH3)* + 3 H2(g)", "rev-vdW-DF2": 0.52, "r²SCAN+rVV10": 0.7, "optB88-vdW": 0.34, "RPBE": 1.86, "range": "1.52 eV, 178% of their mean size (0.36 eV without RPBE)", "signs": "agree"}, "in_rev-vdW-DF2": {"bonded": "Al to 4 Al and 1 Ti; N to 1 Al", "bonds_to_the_slab_Å": {"Al1–Ti(s)": [2.72], "Al1–Al(s)": [2.82, 2.82, 3.08, 3.08], "N10–Al(s)": [2.0]}, "own_bonds_Å": {"Al1–C2": 1.98, "Al1–N10": 2.0, "C6–N10": 1.48, "N10–C11": 1.48}, "bader_charge_e": -0.44, "bader_charges_e": {"Al1": 1.21, "C2": -0.71, "C6": 0.29, "N10": -1.5, "C11": 0.29}, "work_function_eV": {"clean": 4.3, "with_it": 3.94}, "d_band_centre_of_the_bonded_atoms_when_clean_eV": 1.23, "largest_move_of_a_slab_atom_Å": 0.18, "poses_and_their_eV_above_it_on_the_structures_mesh": [["Al to 4 Al and 1 Ti; N to 1 Al", 0.0], ["Al to 5 Al; N to 1 Al", 0.51]], "structure_Å": "Al1 0.00 0.00 1.45; C2 -0.93 0.63 3.08; H3 -1.29 -0.21 3.69; H4 -0.25 1.24 3.71; H5 -1.80 1.27 2.85; C6 0.75 -2.42 2.93; H7 1.46 -3.25 3.06; H8 0.50 -2.01 3.92; H9 -0.18 -2.83 2.48; N10 1.32 -1.37 2.05; C11 2.52 -0.80 2.70; H12 3.29 -1.58 2.87; H13 2.25 -0.37 3.69; H14 2.96 -0.01 2.08; Ti(s) 0.08 0.17 -1.27; Al(s) -1.31 -1.99 -0.07; Al(s) 1.46 2.30 0.01; Al(s) 1.54 -1.99 0.16; Al(s) -1.30 2.35 -0.06"}, "run_times": ["a search for a fragment's poses with the learned potential PET-MAD (98 atoms): 1,024 s on 16 vCPUs (Intel Xeon).", "relaxations with a learned potential, and not DFT (98 atoms): 20 s on one shared H100.", "rev-vdW-DF2 relaxation of a slab, 3 runs (84 to 98 atoms): 22 to 367 s each on 16 vCPUs (AMD EPYC, Intel Xeon).", "rev-vdW-DF2 single point on a slab, with a search for lower electronic states, 3 runs (84 to 98 atoms): 16 to 228 s each on 16 vCPUs (AMD EPYC).", "r²SCAN+rVV10 single point on a slab, with a search for lower electronic states, 2 runs (84 to 98 atoms): 85 to 87 s each on 16 vCPUs (AMD EPYC).", "optB88-vdW single point on a slab, with a search for lower electronic states, 2 runs (84 to 98 atoms): 23 to 35 s each on 16 vCPUs (AMD EPYC).", "RPBE single point on a slab, with a search for lower electronic states, 2 runs (84 to 98 atoms): 21 to 32 s each on 16 vCPUs (AMD EPYC).", "rev-vdW-DF2 force constants of an adsorbate by finite differences in the DFT code, 3 runs (98 atoms): 387 to 538 s each on 16 vCPUs (AMD EPYC)."]}